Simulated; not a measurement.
{"formula": "Na8Cu5O10", "space_group": "Cm", "property": "effective masses", "method": {"name": "r²SCAN without spin–orbit coupling or phonons, as the bare bands' conductivity masses, averaged over each edge's carriers at 300 K", "program": "The DFT code and BoltzTraP2 26.3.1", "known_error": "We have no test on magnets or on bands as narrow as its holes', whose masses depend strongly on the functional, and whose real carriers often hop as small polarons."}, "notes": ["A carrier's mass is the harmonic mean over directions.", "The distance to the next band is the least at one k-point, among the states within 0.1 eV of the edge.", "The moments are held in their order, which a real crystal may have lost at 300 K. Another order, even of nearly the same energy, can halve or double a heavy mass.", "Values are capped at 50 mₑ. A heavier mass is only rough, and the interpolation's noise can make it far too light.", "The remaining notes are on the crystal's structure and ground state.", "r²SCAN can choose the wrong magnetic order, or give one to a crystal that really has none."], "caution": "Some of these results are doubtful; see the notes after them.", "values": {"electron_mass_mₑ": 1.3, "electron_masses_by_direction_mₑ": {"along b": 0.58, "at 3° from c": 2.3, "at 3° from the normal to the bc plane": 12}, "electron_density_of_states_mass_mₑ": 2.2, "effective_density_of_conduction_states_at_300_K_per_cm3": 8.2e+19, "distance_to_the_next_conduction_band_of_its_spin_eV": 0.17, "hole_mass_mₑ": 17, "hole_masses_by_direction_mₑ": {"along b": 6.5, "at 10° from the normal to the ab plane": "over 50", "at 10° from a": "over 50"}, "hole_density_of_states_mass_mₑ": 18, "effective_density_of_valence_states_at_300_K_per_cm3": 2e+21, "distance_to_the_next_valence_band_of_its_spin_eV": 0.0}, "structure": {"cell": {"a": 8.219, "b": 13.892, "c": 5.648, "beta": 111.67}, "sites": [["Na", "2a", 0, 0, 0], ["Na", "2a", 0.4305, 0, 0.9373], ["Na", "4b", 0.1119, 0.1337, 0.6834], ["Na", "4b", 0.1728, 0.3881, 0.7212], ["Na", "4b", 0.4386, 0.2195, 0.94], ["Cu", "2a", 0.323, 0, 0.364], ["Cu", "4b", 0.2912, 0.4006, 0.304], ["Cu", "4b", 0.2991, 0.1989, 0.3342], ["O", "2a", 0.7342, 0, 0.0511], ["O", "2a", 0.8732, 0, 0.56], ["O", "4b", 0.2361, 0.29, 0.08], ["O", "4b", 0.263, 0.0996, 0.1064], ["O", "4b", 0.3391, 0.2994, 0.5553], ["O", "4b", 0.3648, 0.108, 0.5936]], "relaxed_in": "r²SCAN", "starting_structure": "a calculated one from the Materials Project"}, "ground_state": {"method": "r²SCAN", "program": "dft", "energy_above_hull_meV_per_atom": 0, "magnetic_order": "antiferromagnetic"}, "notes_on_the_results": {"notes": ["Holes: 6.54 mₑ along b, 58 at 10° from the normal to the ab plane and 150 at 10° from a, with a harmonic mean of 17.0. Their density-of-states mass, with all bands and valleys, is 18.4 mₑ. At the edge's own wavevector, the next band of its spin lies 0.08 eV lower. Among the states within 0.1 eV of the edge, that vertical distance falls to zero.", "The gap of these bands, 0.34 eV, is well under HSE06's, 1.77, but HSE06 can overstate the gaps of such compounds, so either may be the nearer.", "The real crystal may be a metal, without these band edges.", "The magnetic cell is twice as large as the crystal's primitive cell. That folds the bands, so the next band can be the same one, brought from another wavevector.", "The remaining notes are on the crystal's structure and ground state.", "Without a U, the gap in r²SCAN of a compound with moments on an open d shell can be several times too narrow."]}, "run_times": {"this_property": ["r²SCAN single point with band energies, 8 runs (46 atoms, 160 k-points, spin-polarised): from 3.1 min (bands at 33 k-points) to 10 min (bands at 254 k-points) on 16 vCPUs, summing to 52 min.", "BoltzTraP2, band interpolation and Boltzmann transport (46 atoms, 12 bands, 469 irreducible k-points): 6 s on 4 vCPUs (AMD EPYC).", "Together these used 14 vCPU-hours."]}}